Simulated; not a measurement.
{"formula": "LiNdSn", "space_group": "P6_3mc", "property": "phonon spectrum", "method": {"name": "harmonic phonons by finite displacements in r²SCAN", "program": "Our DFT code for the forces and phonopy 4.13 for the interpolation, with our own scripts for the force constants and sums", "known_error": "In our tests on crystals that r²SCAN makes metals without moments, the entropy at 298 K was typically 2% from the measured one and at worst 13% too low (13 crystals), the highest optical frequency at Γ, without any longitudinal shift, typically 4% and at worst 14% (14), and the zone's boundary wasn't tested."}, "notes": ["The force constants are from frozen waves at 4 distinct wavevectors, on a superlattice that is at least 15 Å across.", "The electrons are smeared by 0.15 eV, which weakens any anomaly that comes from the Fermi surface.", "The sums over the modes are given whether or not the crystal survives to each temperature, and leave out anharmonicity, thermal expansion and the electrons' part.", "The sums also lack the part of the 4f electrons that are held in the core.", "The k-points can move a metal's low modes far: in our tests a denser mesh raised one by half in one metal, and made a large imaginary one real in another.", "An instability that the Fermi surface causes between the calculated wavevectors could be missed, as could a weak one to a uniform strain.", "The Debye temperature is that of a Debye spectrum with the same mean frequency, and can lie far from the usual one, which rests on the sound waves.", "The dispersion's lines are in the reciprocal axes of the conventional cell, and run from Γ up to the wave that doubles the primitive cell. A point with * is interpolated, which is least sure for the lowest branches, and can make a real mode imaginary.", "Our tests of these vibrations against measurement had no crystal with a partly filled 4f shell in the core.", "The values leave out spin–orbit coupling.", "The remaining notes are on the crystal's structure and ground state.", "Nd is calculated as trivalent, with its 4f electrons held in the core, so their moment and levels are left out. Its PAW file is pslibrary's, regenerated with an added f projector that was set by agreement with VASP.", "The ground state's values with spin–orbit coupling are our DFT code's without it, plus the changes that VASP finds in r²SCAN, since our DFT code can't add it with our PAW files that hold 4f electrons in the core."], "values": {"has_imaginary_modes": false, "highest_frequency_cm-1": 403, "optical_frequencies_at_gamma_cm-1": [30, 30, 53, 72, 72, 77, 79, 79, 80, 81, 81, 81, 82, 82, 84, 84, 86, 86, 93, 93, 95, 96, 96, 99, 100, 100, 101, 102, 102, 103, 105, 108, 108, 110, 110, 112, 116, 116, 124, 124, 126, 126, 126, 126, 136, 189, 189, 190, 201, 205, 205, 210, 219, 382, 382, 382, 383, 385, 385, 386, 386, 391, 391, 393, 393, 396, 397, 397, 403], "frequencies_at_zone_boundary_cm-1": {"M": [45, 48, 49, 50, 50, 52, 59, 60, 64, 71, 75, 76, 76, 78, 79, 80, 83, 87, 88, 88, 91, 91, 94, 98, 98, 100, 100, 101, 103, 104, 104, 105, 107, 109, 111, 112, 115, 115, 116, 116, 118, 119, 122, 122, 124, 126, 127, 129, 193, 193, 196, 198, 200, 201, 213, 216, 382, 383, 383, 384, 385, 385, 386, 387, 388, 388, 395, 395, 395, 395, 397, 400], "L": [51, 51, 55, 55, 63, 63, 66, 66, 70, 70, 70, 70, 78, 78, 78, 78, 88, 88, 89, 89, 90, 90, 95, 95, 100, 100, 102, 102, 107, 107, 110, 110, 110, 110, 112, 112, 115, 115, 115, 115, 118, 118, 119, 119, 121, 121, 123, 123, 207, 207, 209, 209, 210, 210, 225, 225, 383, 383, 384, 384, 385, 385, 387, 387, 388, 388, 395, 395, 395, 395, 398, 398], "A": [55, 55, 55, 55, 71, 71, 71, 71, 72, 72, 75, 75, 78, 78, 79, 79, 79, 79, 85, 85, 85, 85, 86, 86, 98, 98, 98, 98, 99, 99, 107, 107, 107, 107, 108, 108, 113, 113, 113, 113, 121, 121, 124, 124, 124, 124, 126, 126, 205, 205, 211, 211, 211, 211, 226, 226, 383, 383, 384, 384, 384, 384, 389, 389, 389, 389, 395, 395, 395, 395, 400, 400]}, "dispersion_cm-1": {"(ζ, 0, 0)": {"ζ = 0": [0, 0, 0, 30, 30, 53, 72, 72, 77, 79, 79, 80, 81, 81, 81, 82, 83, 84, 84, 87, 87, 93, 93, 95, 96, 96, 99, 99, 99, 101, 103, 103, 103, 105, 107, 107, 110, 110, 112, 116, 116, 124, 124, 126, 126, 126, 126, 136, 189, 189, 190, 201, 205, 205, 210, 219, 382, 382, 382, 383, 385, 385, 386, 386, 391, 391, 393, 393, 396, 397, 397, 403], "ζ = 1/4*": [27, 28, 37, 37, 42, 55, 65, 68, 71, 72, 76, 77, 78, 80, 80, 83, 84, 85, 86, 88, 89, 93, 95, 97, 98, 99, 100, 101, 102, 102, 103, 105, 105, 105, 107, 108, 109, 112, 113, 116, 120, 121, 122, 123, 125, 126, 127, 133, 190, 191, 193, 199, 203, 203, 211, 218, 382, 383, 383, 383, 384, 385, 386, 386, 389, 390, 394, 394, 395, 396, 397, 401], "ζ = 1/2": [45, 48, 49, 50, 50, 52, 59, 60, 64, 71, 75, 76, 76, 78, 79, 80, 83, 87, 88, 88, 91, 91, 94, 98, 98, 100, 100, 101, 103, 104, 104, 105, 107, 109, 111, 112, 115, 115, 116, 116, 118, 119, 122, 122, 124, 126, 127, 129, 193, 193, 196, 198, 200, 201, 213, 216, 382, 383, 383, 384, 385, 385, 386, 387, 388, 388, 395, 395, 395, 395, 397, 400]}, "(ζ, ζ, 0)": {"ζ = 0": [0, 0, 0, 30, 30, 53, 72, 72, 77, 79, 79, 80, 81, 81, 81, 82, 83, 84, 84, 87, 87, 93, 93, 95, 96, 96, 99, 99, 99, 101, 103, 103, 103, 105, 107, 107, 110, 110, 112, 116, 116, 124, 124, 126, 126, 126, 126, 136, 189, 189, 190, 201, 205, 205, 210, 219, 382, 382, 382, 383, 385, 385, 386, 386, 391, 391, 393, 393, 396, 397, 397, 403], "ζ = 1/3*": [49, 52, 52, 55, 55, 57, 59, 59, 59, 63, 63, 78, 78, 78, 85, 85, 85, 85, 89, 89, 90, 93, 93, 94, 94, 100, 102, 103, 103, 104, 105, 106, 106, 108, 108, 113, 115, 115, 115, 119, 121, 121, 122, 123, 123, 125, 125, 127, 193, 196, 196, 198, 198, 199, 214, 214, 383, 383, 383, 384, 386, 386, 386, 386, 387, 389, 395, 395, 395, 395, 396, 400], "ζ = 1/2": [45, 48, 49, 50, 50, 52, 59, 60, 64, 71, 75, 76, 76, 78, 79, 80, 83, 87, 88, 88, 91, 91, 94, 98, 98, 100, 100, 101, 103, 104, 104, 105, 107, 109, 111, 112, 115, 115, 116, 116, 118, 119, 122, 122, 124, 126, 127, 129, 193, 193, 196, 198, 200, 201, 213, 216, 382, 383, 383, 384, 385, 385, 386, 387, 388, 388, 395, 395, 395, 395, 397, 400]}, "(0, 0, ζ)": {"ζ = 0": [0, 0, 0, 30, 30, 53, 72, 72, 77, 79, 79, 80, 81, 81, 81, 82, 83, 84, 84, 87, 87, 93, 93, 95, 96, 96, 99, 99, 99, 101, 103, 103, 103, 105, 107, 107, 110, 110, 112, 116, 116, 124, 124, 126, 126, 126, 126, 136, 189, 189, 190, 201, 205, 205, 210, 219, 382, 382, 382, 383, 385, 385, 386, 386, 391, 391, 393, 393, 396, 397, 397, 403], "ζ = 1/4*": [30, 30, 39, 45, 45, 60, 73, 73, 74, 74, 77, 80, 80, 80, 80, 82, 83, 83, 85, 85, 93, 93, 94, 95, 95, 97, 98, 98, 98, 99, 99, 103, 103, 104, 107, 107, 110, 111, 111, 116, 116, 123, 123, 125, 125, 125, 126, 133, 198, 199, 199, 204, 209, 209, 217, 223, 383, 383, 383, 383, 384, 384, 387, 387, 390, 390, 394, 394, 396, 396, 397, 402], "ζ = 1/2": [55, 55, 55, 55, 71, 71, 71, 71, 72, 72, 75, 75, 78, 78, 79, 79, 79, 79, 85, 85, 85, 85, 86, 86, 98, 98, 98, 98, 99, 99, 107, 107, 107, 107, 108, 108, 113, 113, 113, 113, 121, 121, 124, 124, 124, 124, 126, 126, 205, 205, 211, 211, 211, 211, 226, 226, 383, 383, 384, 384, 384, 384, 389, 389, 389, 389, 395, 395, 395, 395, 400, 400]}}, "density_of_states": {"bin_width_cm-1": 25, "percent_of_modes": [0, 3, 13, 20, 28, 3, 0, 2, 8, 0, 0, 0, 0, 0, 0, 22, 1]}, "mean_frequency_cm-1": 171, "mean_frequency_by_element_cm-1": {"Li": 321, "Nd": 91, "Sn": 102}, "debye_temperature_of_the_mean_frequency_K": 329, "widest_gap_cm-1": 156, "branch_groups": [{"branches": 48, "range_cm-1": [0, 136], "kinetic_energy_percent": {"Sn": 49, "Nd": 49}}, {"branches": 8, "range_cm-1": [189, 226], "kinetic_energy_percent": {"Li": 91}}, {"branches": 16, "range_cm-1": [382, 403], "kinetic_energy_percent": {"Li": 98}}], "zero_point_energy_meV_per_atom": 31.8, "vibrational_free_energy_meV_per_atom": {"50 K": 31, "100 K": 26, "200 K": 3, "298 K": -29, "600 K": -173, "1000 K": -421}, "vibrational_entropy_J_per_K_mol_atoms": {"50 K": 5.3, "100 K": 14.5, "200 K": 27.6, "298 K": 36.5, "600 K": 53.2, "1000 K": 65.8}, "isochoric_heat_capacity_J_per_K_mol_atoms": {"50 K": 9.8, "100 K": 16.3, "200 K": 21.3, "298 K": 23.1, "600 K": 24.4, "1000 K": 24.8}, "isochoric_specific_heat_at_298_K_J_per_g_K": 0.256, "mean_on_site_force_constant_N_per_m": {"Li": 46, "Nd": 80, "Sn": 82}, "rms_displacement_along_one_axis_at_298_K_Å": {"Li": 0.153, "Nd": 0.094, "Sn": 0.091}, "rms_displacement_along_one_axis_at_0_K_Å": {"Li": 0.095, "Nd": 0.038, "Sn": 0.039}, "rms_displacement_by_axis_at_298_K_Å": {"Li": {"c": 0.214, "perpendicular to c": 0.109}, "Nd": {"c": 0.084, "perpendicular to c": 0.099}, "Sn": {"c": 0.104, "perpendicular to c": 0.084}}}, "structure": {"cell": {"a": 9.513, "c": 7.733}, "sites": [["Li", "2b", "1/3", "2/3", 0], ["Li", "6c", 0.1667, 0.8333, 0.3908], ["Nd", "2a", 0, 0, 0.177], ["Nd", "6c", 0.4894, 0.5106, 0.682], ["Sn", "2b", "1/3", "2/3", 0.4145], ["Sn", "6c", 0.1667, 0.8333, 0.9463]], "relaxed_in": "r²SCAN", "starting_structure": "a calculated one from the Materials Project"}, "ground_state": {"method": "r²SCAN", "program": "our DFT code", "energy_above_hull_meV_per_atom": 0, "magnetic_order_without_4f_moments": "none"}, "notes_on_the_results": {"notes": ["The zone's boundary is listed only where a wave doubles the cell. The softest mode there has 66% of its kinetic energy on Nd and 24% on Sn. Li moves furthest."]}, "run_times": {"this_property": ["Our DFT code, r²SCAN single point, 70 runs: from 89 s (24 atoms, 288 k-points) to 26 min (48 atoms, 144 k-points) on 16 vCPUs, summing to 9.8 h.", "phonopy, phonon spectrum and thermal properties from given force constants (24 atoms): 2 s on 4 vCPUs (AMD EPYC).", "phonopy, phonon density of states from given force constants (24 atoms): 2 s on 4 vCPUs (AMD EPYC).", "phonopy, phonon dispersion from given force constants (24 atoms): 2 s on 4 vCPUs (AMD EPYC).", "Together these used 157 vCPU-hours."]}}